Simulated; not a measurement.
{"formula": "La9InSn2", "space_group": "P4/mmm", "property": "Mössbauer parameters", "of": {"nucleus": "119Sn"}, "method": {"name": "r²SCAN", "program": "dft", "known_error": "In our tests its isomer shifts missed 27 measured ones by 0.12 mm/s on average, and its splittings were typically a quarter off, and too large for tin(II)."}, "notes": ["The parameters are for atoms at rest. Velocities are for the γ ray of 23.87 keV. The splitting has the sign of eQVzz, for the excited level's tabulated quadrupole moment Q of −132 mb (Stone, IAEA, INDC(NDS)-0833, 2021).", "The hyperfine field rests on the calculated magnetic order, leaves out its orbital and dipolar parts, and isn't given as a value. At Sb in Pd₂MnSb it was 15% too large (Phys. Rev. C 13, OSTI 7362589).", "The isomer shift is against CaSnO₃ or SnO₂, from the density at the nucleus by a straight line that is fitted to the measured shifts of 27 sites. How well it ranks similar crystals hasn't been tested.", "Spin–orbit coupling is left out, which can move the gradients at and beside In and Sn. In our tests it moved some heavy elements' by next to nothing, and Bi's in Bi₂Se₃ by over half.", "The gradients are those of the magnetic state, whose order, uneven filling of the orbitals or slight distortion can give a site a gradient or an asymmetry that the structure's symmetry forbids."], "caution": "The crystal's structure or ground state is in some doubt; see the notes after the results.", "structure": {"cell": {"a": 5.066, "c": 15.148}, "sites": [["La", "1a", 0, 0, 0], ["La", "2e", 0, 0.5, 0.5], ["La", "2g", 0, 0, 0.3341], ["La", "4i", 0, 0.5, 0.1686], ["In", "1c", 0.5, 0.5, 0], ["Sn", "2h", 0.5, 0.5, 0.3335]], "relaxed_in": "r²SCAN", "starting_structure": "a calculated one from the Alexandria database"}, "values": {"sites": {"Sn": {"isomer_shift_mm_per_s": 1.78, "quadrupole_splitting_mm_per_s": -0.01, "Vzz_1e21_V_per_m2": 0.181, "asymmetry": 0, "Vzz_axis": "along c", "contact_hyperfine_field_T": null}}}, "ground_state": {"method": "r²SCAN", "program": "dft", "energy_above_hull_meV_per_atom": 0, "magnetic_order": "ferromagnetic", "kind_of_order_is_decided_in_this_method": false}, "notes_on_the_results": {"notes": ["At Sn the calculation gives a contact hyperfine field of −2.7 T, counted as positive along the crystal's net spin moment.", "By Löwdin's projections, Sn's valence shell holds 1.37 s and 3.02 p electrons, of which the p orbital along the axis of Vzz holds 1.00 electrons, and the two across it 1.01 each on average. These counts move charge from anions to cations, so they compare only between sites with like neighbours, and to about 0.03 electron. In our tests an imbalance of under 0.2 electron followed the gradient poorly. In a few test crystals an s electron was worth about +3.6 mm/s of shift, and a p electron −0.4.", "The remaining notes are on the crystal's structure and ground state.", "The magnetic order is undecided, since the lowest states are too close to rank with confidence. DFT often gives a metal weak moments that the real one lacks, so this one's may not be real."]}, "run_times": {"this_property": ["r²SCAN single point with electric field gradients, 2 runs (12 atoms, spin-polarised): 41 s (256 k-points) and 56 s (486 k-points) on 16 vCPUs (AMD EPYC).", "r²SCAN single point (12 atoms, 256 k-points, spin-polarised): 59 s on 16 vCPUs (AMD EPYC).", "Together these used 42 vCPU-minutes."]}}